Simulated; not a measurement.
{"material": "In₀.₀₆₂₅Al₀.₂₅Ga₀.₆₈₇₅N/GaN on GaN(10−10)", "family": "junctions of wurtzite nitrides and oxides", "design": {"substrate": "GaN", "face": "10-10", "first": "In0.0625Al0.25Ga0.6875N", "second": "GaN"}, "junction": "In₀.₀₆₂₅Al₀.₂₅Ga₀.₆₈₇₅N/GaN on GaN(10−10)", "substrate": "GaN", "face": "10-10", "method": "VASP. Each layer is strained to the substrate's lattice and relaxed in r²SCAN+rVV10. Its band edges are HSE06's, plus the shift that spin–orbit coupling gives the valence edge in r²SCAN. A superlattice of the two, relaxed in r²SCAN, lines them up. An alloy's conduction edge is the centre of its lowest unfolded valley.", "check_against_measurements": {"summary": "Against ten measured wurtzite junctions, all with GaN or ZnO as one side, changes in the barrier for holes were worse than predicting none. That comes from ScAlN on GaN, which missed a second-hand value (Jin et al., 2020, as quoted by Lonergan et al., 2026) by 0.79 eV. Our DFT code gives the same barrier within 0.01, and the cause is unchecked. Scandium was left out of these rules after that was seen. The other nine missed by 0.07 on average, where their measured barriers average only 0.11 and none is over 0.25, so they miss the bar too. Of four barriers for electrons, two came out at about half the measured value, and one at over twice it. Larger barriers are unchecked, and the gaps weren't scored.", "properties": {"barrier for electrons": {"bar": "missed, with only four measured junctions against the six needed, which were 0.18 eV off on barriers that average 0.33", "least_change_taken_as_resolved": "0.35 eV"}, "barrier for holes": {"bar": "missed, with an error in a change of 0.25 eV, or 0.09 without one junction with scandium, where predicting no change has 0.17 and the bar is half of that", "least_change_taken_as_resolved": "0.35 eV"}}, "failed": {"barrier for holes, counting one junction with scandium, which was then left out of the family": "an error in a change of 0.25 eV, against a bar of 0.09 and 0.17 for predicting no change"}}, "limits": "The atoms are at rest and the interfaces abrupt. Each layer is taken as coherent and uniform, whether or not it could be grown so. This method's gaps are mostly too small, by up to about 0.3 eV in cubic III–V compounds, 0.5 in cubic II–VI ones and 0.9 in ZnO, so it can close a narrow gap that is really open. An alloy's small cell can split its top valence bands without any strain, which lifts its valence edge. The small cell also mixes the valleys, so the conduction edge can lie 0.3 eV above the cell's lowest level, and is then uncertain by about 0.1.", "definition": "A barrier is the step in energy that a carrier meets in passing from the first layer into the second, as the mean of the superlattice's two interfaces. For electrons it is the second layer's conduction edge less the first's, and for holes the first layer's valence edge less the second's.", "barriers_eV": {"HSE06": {"electrons": -0.092, "holes": -0.141}, "HSE06 with spin–orbit coupling": {"electrons": -0.092, "holes": -0.143}}, "alignment_as_calculated": "of type I, with both carriers in the second layer, though its smaller barrier is near enough to zero for the method's error to change the type", "first_layer": {"material": "In0.0625Al0.25Ga0.6875N", "cell": "one special quasirandom structure of 32 atoms", "unstrained_a_by_Vegards_law_A": 3.184, "mean_strain_in_plane_percent": 0.15, "strain_along_growth_axis_percent": -0.1, "mean_tensile_stress_in_plane_GPa": 0.3, "mean_bond_lengths_A": {"Al–N": 1.9, "Ga–N": 1.952, "In–N": 2.094}, "band_gap_eV": {"HSE06": 3.458, "HSE06 with spin–orbit coupling": 3.457}, "HSE06_valleys_above_conduction_edge_eV": {"Γ": [0.0], "U": [1.99, 1.99, 1.99], "K": [2.71], "M": [2.9, 2.94, 2.9]}, "r2SCAN_splitting_of_top_two_valence_bands_by_strain_and_the_cells_low_symmetry_eV": 0.028, "structure_before_relaxing": {"cell_A": [[10.362, 0.0, 0.0], [0.0, 6.364, 0.0], [0.0, -3.182, 5.51]], "symbols": ["Al", "N", "Ga", "N", "Ga", "N", "Ga", "N", "Ga", "N", "Ga", "N", "Ga", "N", "Ga", "N", "Ga", "N", "In", "N", "Al", "N", "Ga", "N", "Ga", "N", "Al", "N", "Al", "N", "Ga", "N"], "positions_A": [[1.295, 0.0, 1.837], [3.238, 0.0, 1.837], [3.886, 1.591, 0.918], [0.648, 1.591, 0.918], [1.295, -1.591, 4.592], [3.238, -1.591, 4.592], [3.886, 0.0, 3.673], [0.648, 0.0, 3.673], [1.295, 3.182, 1.837], [3.238, 3.182, 1.837], [3.886, 4.773, 0.918], [0.648, 4.773, 0.918], [1.295, 1.591, 4.592], [3.238, 1.591, 4.592], [3.886, 3.182, 3.673], [0.648, 3.182, 3.673], [6.476, 0.0, 1.837], [8.419, 0.0, 1.837], [9.067, 1.591, 0.918], [5.829, 1.591, 0.918], [6.476, -1.591, 4.592], [8.419, -1.591, 4.592], [9.067, 0.0, 3.673], [5.829, 0.0, 3.673], [6.476, 3.182, 1.837], [8.419, 3.182, 1.837], [9.067, 4.773, 0.918], [5.829, 4.773, 0.918], [6.476, 1.591, 4.592], [8.419, 1.591, 4.592], [9.067, 3.182, 3.673], [5.829, 3.182, 3.673]]}, "structure_after_relaxing": {"cell_A": [[10.362, 0.0, 0.0], [0.0, 6.364, 0.0], [0.0, -3.182, 5.509]], "symbols": ["Al", "N", "Ga", "N", "Ga", "N", "Ga", "N", "Ga", "N", "Ga", "N", "Ga", "N", "Ga", "N", "Ga", "N", "In", "N", "Al", "N", "Ga", "N", "Ga", "N", "Al", "N", "Al", "N", "Ga", "N"], "positions_A": [[1.317, -0.018, 1.843], [3.216, -0.015, 1.847], [3.88, 1.581, 0.925], [0.838, 1.557, 0.937], [1.334, -1.589, 4.572], [3.279, -1.594, 4.581], [3.895, 0.008, 3.674], [0.659, -0.003, 3.632], [1.319, 3.204, 1.844], [3.272, 3.189, 1.845], [3.887, 4.776, 0.913], [0.61, 4.811, 0.941], [1.269, 1.592, 4.596], [3.224, 1.59, 4.592], [3.907, 3.17, 3.681], [0.634, 3.188, 3.674], [6.452, -0.017, 1.844], [8.385, -0.125, 1.866], [9.082, 1.59, 0.908], [5.854, 1.588, 0.882], [6.43, -1.589, 4.573], [8.304, -1.586, 4.481], [9.044, -0.008, 3.669], [5.854, 0.013, 3.715], [6.451, 3.199, 1.84], [8.39, 3.31, 1.863], [9.049, 4.777, 0.924], [5.83, 4.775, 0.867], [6.477, 1.589, 4.593], [8.397, 1.589, 4.634], [9.029, 3.192, 3.673], [5.864, 3.169, 3.716]]}}, "second_layer": {"material": "GaN", "cell": "four atoms", "unstrained_a_by_Vegards_law_A": 3.182, "mean_strain_in_plane_percent": 0.0, "strain_along_growth_axis_percent": -0.0, "mean_tensile_stress_in_plane_GPa": 0.0, "mean_bond_lengths_A": {"Ga–N": 1.947}, "band_gap_eV": {"HSE06": 3.224, "HSE06 with spin–orbit coupling": 3.222}, "HSE06_valleys_above_conduction_edge_eV": {"Γ": [-0.0], "U": [2.18, 2.18, 2.18], "K": [3.11], "M": [3.15, 3.15, 3.15]}, "r2SCAN_splitting_of_top_two_valence_bands_eV": 0.004, "structure_before_relaxing": {"cell_A": [[5.181, 0.0, 0.0], [0.0, 3.182, 0.0], [0.0, -1.591, 2.756]], "symbols": ["Ga", "N", "Ga", "N"], "positions_A": [[1.295, 0.0, 1.837], [3.238, 0.0, 1.837], [3.886, 1.591, 0.919], [0.648, 1.591, 0.919]]}, "structure_after_relaxing": {"cell_A": [[5.181, 0.0, 0.0], [0.0, 3.182, 0.0], [0.0, -1.591, 2.756]], "symbols": ["Ga", "N", "Ga", "N"], "positions_A": [[1.291, 0.0, 1.837], [3.243, 0.0, 1.837], [3.881, 1.591, 0.919], [0.652, 1.591, 0.919]]}}, "superlattice_before_relaxing": {"cell_A": [[10.362, 0.0, 0.0], [0.0, 6.364, 0.0], [0.0, 0.0, 22.041]], "symbols": ["Al", "N", "Ga", "N", "Ga", "N", "Ga", "N", "Ga", "N", "Ga", "N", "Ga", "N", "Ga", "N", "Ga", "N", "In", "N", "Al", "N", "Ga", "N", "Ga", "N", "Al", "N", "Al", "N", "Ga", "N", "Al", "N", "Ga", "N", "Ga", "N", "Ga", "N", "Ga", "N", "Ga", "N", "Ga", "N", "Ga", "N", "Ga", "N", "In", "N", "Al", "N", "Ga", "N", "Ga", "N", "Al", "N", "Al", "N", "Ga", "N", "Ga", "N", "Ga", "N", "Ga", "N", "Ga", "N", "Ga", "N", "Ga", "N", "Ga", "N", "Ga", "N", "Ga", "N", "Ga", "N", "Ga", "N", "Ga", "N", "Ga", "N", "Ga", "N", "Ga", "N", "Ga", "N", "Ga", "N", "Ga", "N", "Ga", "N", "Ga", "N", "Ga", "N", "Ga", "N", "Ga", "N", "Ga", "N", "Ga", "N", "Ga", "N", "Ga", "N", "Ga", "N", "Ga", "N", "Ga", "N", "Ga", "N", "Ga", "N"], "positions_A": [[1.317, 6.346, 1.843], [3.216, 6.349, 1.847], [3.88, 1.581, 0.925], [0.838, 1.557, 0.937], [1.334, 4.775, 4.572], [3.279, 4.77, 4.581], [3.895, 0.008, 3.674], [0.659, 6.361, 3.632], [1.319, 3.204, 1.844], [3.272, 3.189, 1.845], [3.887, 4.776, 0.913], [0.61, 4.811, 0.941], [1.269, 1.592, 4.596], [3.224, 1.59, 4.592], [3.907, 3.17, 3.681], [0.634, 3.188, 3.674], [6.452, 6.347, 1.844], [8.385, 6.239, 1.866], [9.082, 1.59, 0.908], [5.854, 1.588, 0.882], [6.43, 4.775, 4.573], [8.304, 4.778, 4.481], [9.044, 6.356, 3.669], [5.854, 0.013, 3.715], [6.451, 3.199, 1.84], [8.39, 3.31, 1.863], [9.049, 4.777, 0.924], [5.83, 4.775, 0.867], [6.477, 1.589, 4.593], [8.397, 1.589, 4.634], [9.029, 3.192, 3.673], [5.864, 3.169, 3.716], [1.317, 3.164, 7.352], [3.216, 3.167, 7.356], [3.88, 4.763, 6.434], [0.838, 4.739, 6.446], [1.334, 1.593, 10.082], [3.279, 1.588, 10.09], [3.895, 3.19, 9.183], [0.659, 3.179, 9.142], [1.319, 0.022, 7.353], [3.272, 0.007, 7.354], [3.887, 1.594, 6.422], [0.61, 1.629, 6.451], [1.269, 4.774, 10.106], [3.224, 4.772, 10.102], [3.907, 6.352, 9.19], [0.634, 0.006, 9.183], [6.452, 3.165, 7.353], [8.385, 3.057, 7.375], [9.082, 4.772, 6.417], [5.854, 4.77, 6.391], [6.43, 1.593, 10.082], [8.304, 1.596, 9.99], [9.044, 3.174, 9.178], [5.854, 3.195, 9.224], [6.451, 0.017, 7.349], [8.39, 0.128, 7.372], [9.049, 1.595, 6.433], [5.83, 1.593, 6.376], [6.477, 4.771, 10.102], [8.397, 4.771, 10.143], [9.029, 0.01, 9.182], [5.864, 6.351, 9.225], [1.291, 0.0, 12.855], [3.243, -0.0, 12.855], [3.881, 1.591, 11.937], [0.652, 1.591, 11.937], [1.291, 4.773, 15.611], [3.243, 4.773, 15.611], [3.881, 6.364, 14.692], [0.652, 0.0, 14.692], [1.291, 3.182, 18.367], [3.243, 3.182, 18.367], [3.881, 4.773, 17.448], [0.652, 4.773, 17.448], [1.291, 1.591, 21.122], [3.243, 1.591, 21.122], [3.881, 3.182, 20.204], [0.652, 3.182, 20.204], [1.291, 3.182, 12.855], [3.243, 3.182, 12.855], [3.881, 4.773, 11.937], [0.652, 4.773, 11.937], [1.291, 1.591, 15.611], [3.243, 1.591, 15.611], [3.881, 3.182, 14.692], [0.652, 3.182, 14.692], [1.291, 0.0, 18.367], [3.243, -0.0, 18.367], [3.881, 1.591, 17.448], [0.652, 1.591, 17.448], [1.291, 4.773, 21.122], [3.243, 4.773, 21.122], [3.881, 6.364, 20.204], [0.652, -0.0, 20.204], [6.472, 0.0, 12.855], [8.424, -0.0, 12.855], [9.062, 1.591, 11.937], [5.833, 1.591, 11.937], [6.472, 4.773, 15.611], [8.424, 4.773, 15.611], [9.062, 6.364, 14.692], [5.833, 0.0, 14.692], [6.472, 3.182, 18.367], [8.424, 3.182, 18.367], [9.062, 4.773, 17.448], [5.833, 4.773, 17.448], [6.472, 1.591, 21.122], [8.424, 1.591, 21.122], [9.062, 3.182, 20.204], [5.833, 3.182, 20.204], [6.472, 3.182, 12.855], [8.424, 3.182, 12.855], [9.062, 4.773, 11.937], [5.833, 4.773, 11.937], [6.472, 1.591, 15.611], [8.424, 1.591, 15.611], [9.062, 3.182, 14.692], [5.833, 3.182, 14.692], [6.472, 0.0, 18.367], [8.424, -0.0, 18.367], [9.062, 1.591, 17.448], [5.833, 1.591, 17.448], [6.472, 4.773, 21.122], [8.424, 4.773, 21.122], [9.062, 6.364, 20.204], [5.833, -0.0, 20.204]]}, "superlattice_after_relaxing": {"cell_A": [[10.362, 0.0, 0.0], [0.0, 6.364, 0.0], [0.0, 0.0, 22.041]], "symbols": ["Al", "N", "Ga", "N", "Ga", "N", "Ga", "N", "Ga", "N", "Ga", "N", "Ga", "N", "Ga", "N", "Ga", "N", "In", "N", "Al", "N", "Ga", "N", "Ga", "N", "Al", "N", "Al", "N", "Ga", "N", "Al", "N", "Ga", "N", "Ga", "N", "Ga", "N", "Ga", "N", "Ga", "N", "Ga", "N", "Ga", "N", "Ga", "N", "In", "N", "Al", "N", "Ga", "N", "Ga", "N", "Al", "N", "Al", "N", "Ga", "N", "Ga", "N", "Ga", "N", "Ga", "N", "Ga", "N", "Ga", "N", "Ga", "N", "Ga", "N", "Ga", "N", "Ga", "N", "Ga", "N", "Ga", "N", "Ga", "N", "Ga", "N", "Ga", "N", "Ga", "N", "Ga", "N", "Ga", "N", "Ga", "N", "Ga", "N", "Ga", "N", "Ga", "N", "Ga", "N", "Ga", "N", "Ga", "N", "Ga", "N", "Ga", "N", "Ga", "N", "Ga", "N", "Ga", "N", "Ga", "N", "Ga", "N", "Ga", "N"], "positions_A": [[1.316, 6.348, 1.857], [3.214, 6.352, 1.856], [3.875, 1.582, 0.93], [0.835, 1.553, 0.947], [1.33, 4.774, 4.583], [3.277, 4.771, 4.591], [3.896, 0.007, 3.683], [0.659, 6.361, 3.643], [1.316, 3.2, 1.855], [3.268, 3.188, 1.854], [3.877, 4.777, 0.924], [0.619, 4.814, 0.961], [1.27, 1.591, 4.602], [3.226, 1.59, 4.597], [3.907, 3.172, 3.689], [0.634, 3.187, 3.684], [6.457, 6.348, 1.875], [8.39, 6.245, 1.871], [9.079, 1.59, 0.883], [5.849, 1.589, 0.934], [6.436, 4.775, 4.594], [8.311, 4.778, 4.502], [9.046, 6.358, 3.681], [5.856, 0.012, 3.74], [6.456, 3.199, 1.871], [8.396, 3.304, 1.866], [9.065, 4.779, 0.941], [5.814, 4.776, 0.93], [6.478, 1.589, 4.611], [8.396, 1.588, 4.648], [9.031, 3.189, 3.684], [5.866, 3.17, 3.741], [1.316, 3.162, 7.35], [3.217, 3.166, 7.358], [3.882, 4.765, 6.443], [0.832, 4.739, 6.453], [1.289, 1.595, 10.091], [3.24, 1.59, 10.1], [3.893, 3.178, 9.187], [0.657, 3.178, 9.13], [1.318, 0.022, 7.357], [3.272, 0.009, 7.359], [3.886, 1.594, 6.425], [0.612, 1.628, 6.453], [1.286, 4.767, 10.08], [3.241, 4.772, 10.092], [3.905, 6.366, 9.196], [0.634, 0.002, 9.184], [6.453, 3.16, 7.364], [8.386, 3.04, 7.407], [9.074, 4.772, 6.455], [5.859, 4.771, 6.41], [6.464, 1.593, 10.102], [8.361, 1.595, 10.147], [9.049, 3.154, 9.214], [5.857, 3.179, 9.231], [6.453, 0.022, 7.362], [8.392, 0.143, 7.405], [9.052, 1.595, 6.446], [5.829, 1.593, 6.388], [6.465, 4.77, 10.088], [8.369, 4.769, 10.09], [9.034, 0.027, 9.22], [5.868, 6.366, 9.235], [1.29, -0.002, 12.84], [3.245, -0.002, 12.845], [3.888, 1.591, 11.931], [0.647, 1.594, 11.927], [1.293, 4.773, 15.602], [3.243, 4.773, 15.601], [3.88, 6.364, 14.683], [0.654, 0.0, 14.682], [1.289, 3.184, 18.368], [3.241, 3.184, 18.364], [3.879, 4.773, 17.438], [0.654, 4.772, 17.441], [1.335, 1.588, 21.114], [3.281, 1.59, 21.113], [3.883, 3.195, 20.2], [0.654, 3.182, 20.216], [1.291, 3.184, 12.845], [3.245, 3.183, 12.846], [3.89, 4.772, 11.925], [0.646, 4.77, 11.919], [1.29, 1.591, 15.606], [3.242, 1.591, 15.606], [3.881, 3.181, 14.684], [0.654, 3.182, 14.684], [1.29, -0.001, 18.363], [3.241, -0.002, 18.362], [3.88, 1.591, 17.444], [0.65, 1.592, 17.447], [1.274, 4.779, 21.147], [3.227, 4.773, 21.131], [3.883, 6.351, 20.197], [0.653, 0.003, 20.204], [6.469, -0.001, 12.825], [8.422, -0.004, 12.851], [9.056, 1.592, 11.949], [5.842, 1.591, 11.885], [6.469, 4.773, 15.59], [8.421, 4.773, 15.587], [9.062, 6.364, 14.682], [5.832, 0.001, 14.668], [6.47, 3.187, 18.356], [8.423, 3.199, 18.334], [9.064, 4.773, 17.412], [5.829, 4.773, 17.429], [6.437, 1.591, 21.1], [8.365, 1.592, 20.947], [9.058, 3.204, 20.166], [5.831, 3.201, 20.198], [6.469, 3.182, 12.826], [8.422, 3.185, 12.853], [9.051, 4.772, 11.922], [5.848, 4.772, 11.877], [6.47, 1.591, 15.595], [8.423, 1.591, 15.6], [9.062, 3.182, 14.682], [5.832, 3.181, 14.669], [6.47, -0.005, 18.355], [8.421, -0.016, 18.333], [9.058, 1.592, 17.439], [5.833, 1.592, 17.439], [6.486, 4.774, 21.141], [8.454, 4.775, 21.176], [9.058, 6.345, 20.163], [5.83, -0.018, 20.196]]}, "run_times": ["r²SCAN+rVV10 relaxation of a strained layer in VASP, 2 runs (4 to 32 atoms): 87 to 1,241 s each on 16 vCPUs (Intel Xeon).", "r²SCAN and HSE06 levels of a strained layer in VASP, 2 runs (4 to 32 atoms): 257 to 2,685 s each on 16 vCPUs (AMD EPYC).", "r²SCAN levels of a strained layer, without and with spin–orbit coupling, in VASP, 2 runs (4 to 32 atoms): 47 to 1,079 s each on 16 vCPUs (AMD EPYC).", "r²SCAN relaxation of the superlattice in VASP (128 atoms): 1,008 s on 60 vCPUs (Intel Xeon)."]}